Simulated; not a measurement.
{"formula": "LiAl(PO4)(OH)", "space_group": "P-1", "property": "relaxed structure and ground state", "method": {"name": "LDA", "program": "dft", "in_general": "The crystal is relaxed with density functional theory in a plane-wave PAW code, using LDA, the local density approximation, with spin. DFT starts from a learned potential's guess (PET-MAD or PET-OMat) where that lies near the starting structure, and from the starting structure too where the guess goes far. A few collinear magnetic orders are tried wherever a moment survives, and the relaxation keeps the starting symmetry unless such an order lowers it. All this is at 0 K, for perfectly ordered crystals, without zero-point energy, spin–orbit coupling, a Hubbard U or long-range dispersion forces.", "caveats": ["Its PAW files were made for PBE, and in tests two programs' LDA formation energies typically differed by 0.01 eV per atom, and by 0.02 in oxides."]}, "values": {"volume_Å3_per_atom": 8.63, "density_g_per_cm3": 3.12, "formation_energy_eV_per_atom": -2.7, "band_gap_eV": 6.08, "least_direct_gap_eV": 6.14, "magnetic_order": "none"}, "structure": {"cell": {"a": 4.962, "b": 5.15, "c": 6.944, "alpha": 106.35, "beta": 109.16, "gamma": 98.21}, "sites": [["Li", "2i", 0.2504, 0.6109, 0.182], ["Al", "1a", 0, 0, 0], ["Al", "1b", 0, 0, 0.5], ["H", "2i", 0.3549, 0.0728, 0.349], ["P", "2i", 0.3256, 0.6401, 0.7686], ["O", "2i", 0.114, 0.6691, 0.889], ["O", "2i", 0.1444, 0.9616, 0.2758], ["O", "2i", 0.2665, 0.7928, 0.605], ["O", "2i", 0.3057, 0.3306, 0.661], ["O", "2i", 0.3555, 0.2382, 0.0656]], "relaxed_in": "LDA", "starting_structure": "a measured one from the Crystallography Open Database", "before_relaxation": {"space_group": "P-1", "cell": {"a": 5.032, "b": 5.188, "c": 7.019, "alpha": 106.62, "beta": 109.27, "gamma": 97.9}, "sites": [["Li", "2i", 0.2506, 0.6102, 0.1899], ["Al", "1a", 0, 0, 0], ["Al", "1b", 0, 0, 0.5], ["H", "2i", 0.312, 0.054, 0.348], ["P", "2i", 0.3261, 0.6418, 0.7665], ["O", "2i", 0.1221, 0.6753, 0.8897], ["O", "2i", 0.1361, 0.9581, 0.2735], ["O", "2i", 0.2627, 0.7903, 0.6035], ["O", "2i", 0.3018, 0.3326, 0.6592], ["O", "2i", 0.3562, 0.24, 0.0743]]}}, "measured": ["Measured at an unlisted temperature: a = 5.032 Å, b = 5.188 Å, c = 7.019 Å, α = 106.62°, β = 109.27° and γ = 97.90° (Groat et al., American Mineralogist 75, 992, 1990; COD 9001290). The relaxed volume is 3.0% smaller. In the measured cell, the relaxed fractional coordinates put every atom but H within 0.06 Å of its measured place, and every H within 0.23 Å. A measured place of H is often rough, above all where it was found with X-rays, which hardly see H and put it too near the atom that it is bonded to."], "notes_on_the_results": {"notes": ["Relaxed LiAl(PO₄)(OH): space group P-1, 18 atoms in the primitive cell, 8.63 Å³ per atom, 3.12 g/cm³", "Neighbours: Li has 6 O (5 at 1.95 to 2.07 and 1 at 2.79 Å) and 1 Li at 2.70 Å [2 more O at 3.15 to 3.22 Å]. Al1 and Al2 have 6 O at 1.83 to 1.91 Å [AlO₆ octahedron, angles 86 to 94°]. H has 1 O at 1.00 Å, and faces 1 O at 1.79 Å (O–H···O 161°). P has 4 O (3 at 1.53 and 1 at 1.54 Å). O1 has 1 P at 1.54 Å, 1 Al at 1.91 Å and 2 Li at 1.96 and 2.05 Å. O2 has 1 H at 1.00 Å, 2 Al at 1.89 Å and 1 Li at 1.95 Å. O3 has 1 P at 1.53 Å, 1 Al at 1.90 Å (P–O–Al 139°) and 1 Li at 2.79 Å. O4 and O5 have 1 P at 1.53 Å, 1 Al at 1.83 to 1.88 Å and 1 Li at 2.04 to 2.07 Å. The shortest Li–P distance is 2.60 Å, Li–Al 2.87 Å and Al–Al 3.47 Å.", "DFT ends in this structure both from the starting structure and from a learned potential's guess.", "Formation energy: −2.700 eV per atom, from bcc Li (space group Im-3m), fcc Al (space group Fm-3m), H₂ molecules, black P (space group Cmce; measured enthalpies usually start from red P or else from white P, which lies higher) and O₂ molecules.", "Magnetism: no moments survive from a start with parallel spins.", "Band gap (LDA): 6.08 eV, indirect, from a point near k = (0.33, 0.1, −0.22) to Γ. The least direct gap is 6.14 eV, at Γ. Here k is in the reciprocal axes of the conventional cell."]}, "run_times": {"this_calculation": ["LDA single point, 2 runs (18 atoms, 72 k-points, spin-polarised): 15 s each on 4 vCPUs (AMD EPYC).", "LDA single point (18 atoms, 270 k-points): 6 s on 16 vCPUs (AMD EPYC).", "LDA relaxation, 2 runs (18 atoms, 7 steps): 7 s (72 k-points) and 7 s (45 k-points) on 16 vCPUs (Intel Xeon).", "LDA single point with band energies (18 atoms, 72 k-points, bands at 260 k-points): 9 s on 16 vCPUs (AMD EPYC).", "LDA single point with band energies (18 atoms, 72 k-points, bands at 22 k-points): 6 s on 4 vCPUs (AMD EPYC).", "Together these used 10 vCPU-minutes."]}}